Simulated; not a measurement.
{"material": "P4/mmm CuAu(101) on P4/mmm TaRu(101)", "family": "joints between two conductors", "design": {"substrate": "TaRu", "film": "CuAu", "fit": 1}, "method": "One abrupt interface between two stoichiometric slabs in vacuum, at 0 K, with the film strained to the substrate. Indices are on the axes of each space group's standard setting. Each crystal was relaxed beforehand in r²SCAN+rVV10 in VASP. The learned potential PET-MAD ranked its faces and endings, and with D3 chose the arrangement, and but for magnetic metals and some other magnets set the film's thinning and inner displacements and each slab's far face, which DFT holds as they are. r²SCAN+rVV10 in our DFT code (PAW, 480 eV, dipole correction) relaxed up to 6 Å on each side of the interface, and the same atoms of each slab alone, for up to three pairs of endings. The values are those of the pair with the highest work of separation less the cost of its two cuts, which is the potential's less what the bare slabs gain in DFT.", "check_against_measurements": {"summary": "The works were compared with published values for 30 pairs. The 6 pairs of solid elements, whose values rest on estimated surface energies, were 0.27 J/m² off (root mean square), but the 24 of a metal on a carbide, nitride or boride, mostly measured as liquid drops and then raised by 28% (the median by which the solid metals' calculated surface energies exceed their liquids' measured surface tensions), were 1.3 J/m² too high on average, and their differences hardly beat predicting none (1.15 against 1.26 J/m²). The work functions of 41 faces, nearly all of elements, were 0.31 eV off, and 0.11 eV too low on average. Works between other compounds, and the distance, are unchecked. About a fifth of the library was added after this comparison: most of its magnets, ordered alloys and semimetals, every crystal of over 24 atoms, and those with Pr, Nd or a noble gas.", "properties": {"work of separation": {"bar": "missed, with an error in a change of 1.18 J/m², against a bar of 0.45 and 1.44 for predicting no change", "least_change_taken_as_resolved": "1.45 J/m²"}, "contact potential": {"bar": "missed, with an error in a change of 0.41 eV, against a bar of 0.30 and 0.82 for predicting no change", "least_change_taken_as_resolved": "0.45 eV"}}}, "warnings": ["Nothing tests how far the two crystals would react in time, or whether this interface could be grown. Other faces, endings or oxygen contents can give very different values."], "caution": "Some of these results are doubtful; see the notes after them.", "substrate": {"formula": "TaRu", "space_group": "P4/mmm", "face": "(101)", "cells_in_the_ending": 1, "outer_planes_before_relaxing": "TaRu, TaRu at 2.3 Å", "on_the_relaxed_bare_face": "each element's outermost atom lies at a depth of 0.0 Å for Ta and 0.2 Å for Ru", "bare_work_function_eV": 4.69}, "film": {"formula": "CuAu", "space_group": "P4/mmm", "face": "(101)", "cells_in_the_ending": 1, "outer_planes_before_relaxing": "CuAu, CuAu at 2.2 Å", "on_the_relaxed_bare_face": "each element's outermost atom lies at a depth of 0.0 Å for Au and 0.1 Å for Cu", "note": "The lattice lengths are the unstrained crystal's, and the bare levels the strained film's.", "bare_work_function_eV": 4.89}, "fit": "1 cell of CuAu(101) on 1 of TaRu(101), with [010] along [010], in 13.8 Å² and 24 atoms; the film is strained by +5.0% and +1.3% in the plane and −3.5% along its normal", "values": {"work_of_separation_J_per_m2": 3.95, "shortest_distance_across_A": 2.67, "contact_potential_eV": 0.21}, "standard_errors": {}, "definitions": {"work_of_separation_J_per_m2": "The energy to part the interface into two relaxed slabs, with the film still strained.", "shortest_distance_across_A": "The shortest distance between an atom of the substrate and one of the film.", "contact_potential_eV": "The film's work function less the substrate's, on the bare faces that join."}, "search": ["the learned potential PET-MAD, with D3's dispersion, relaxed 32 placings, and has a work of separation of 4.31 J/m² for this one", "TaRu ends, before relaxing and in one cell of its face, in TaRu, TaRu at 2.3 Å", "CuAu ends, before relaxing and in one cell of its face, in CuAu, CuAu at 2.2 Å", "CuAu's (101) is (111) on the fcc-like axes that are often used for it"], "other_endings": [], "bonding": "shortest distance across 2.67 Å (Cu–Ta, the film's atom first); contacts within 1.17 times their covalent radii and 0.7 Å of both atoms' shortest: Cu–Ta 7.2 per nm² at 2.67 Å, Cu–Ru 14.5 per nm² at 2.77–2.78 Å, Au–Ta 14.5 per nm² at 2.79–2.80 Å, Au–Ru 7.2 per nm² at 2.90 Å", "structure": {"cell_A": [[3.042, 0.0, 0.0], [0.0, 4.546, 0.0], [0.0, 0.0, 38.4]], "symbols": "Ta Ru Ta Ru Ta Ru Ta Ru Ta Ru Ta Ru Cu Au Cu Au Cu Au Cu Au Cu Au Cu Au", "substrate_atoms": 12, "positions_from_the_learned_potential_A": [[0.0, 3.04, 7.1], [1.52, 0.77, 7.31], [0.0, 0.76, 9.35], [1.52, 3.04, 9.36], [0.0, 2.99, 11.63], [1.52, 0.71, 11.63], [3.04, 0.61, 13.95], [1.52, 2.93, 13.77], [0.06, 2.41, 16.11], [1.57, 0.06, 16.26], [0.05, 0.1, 18.47], [1.58, 2.31, 18.27], [0.05, 1.95, 31.24], [1.57, 4.27, 31.3], [0.05, 0.04, 29.17], [1.58, 2.31, 29.13], [0.06, 2.67, 27.03], [1.58, 0.39, 27.03], [0.05, 0.79, 24.88], [1.58, 3.06, 24.92], [0.05, 3.53, 22.83], [1.58, 1.26, 22.74], [0.05, 1.71, 20.56], [1.57, 3.9, 20.68]], "relaxed_positions_A": [[0.0, 3.04, 7.1], [1.52, 0.77, 7.31], [0.0, 0.76, 9.35], [1.52, 3.04, 9.36], [0.0, 2.99, 11.63], [1.52, 0.71, 11.63], [3.04, 0.62, 13.96], [1.53, 2.95, 13.74], [0.03, 2.44, 16.11], [1.55, 0.11, 16.27], [0.03, 0.13, 18.46], [1.55, 2.35, 18.3], [0.04, 1.93, 31.23], [1.56, 4.24, 31.3], [0.04, 0.01, 29.17], [1.56, 2.28, 29.13], [0.04, 2.64, 27.02], [1.56, 0.37, 27.02], [0.04, 0.81, 24.88], [1.56, 3.06, 24.92], [0.04, 3.61, 22.85], [1.56, 1.33, 22.73], [0.04, 1.78, 20.56], [1.56, 3.98, 20.69]], "largest_force_eV_per_A": 0.031}, "notes_on_the_results": {"warnings": ["The calculated cell of CuAu differs in shape from its measured one by over 5%, so the fit and the strains may not be the real crystal's."]}, "run_times": ["structure search with the learned potential PET-MAD and D3 (24 atoms): 100 s on 16 vCPUs (AMD EPYC).", "r²SCAN+rVV10 relaxation of a slab in our DFT code, 3 runs (12 to 24 atoms): 21 to 90 s each on 16 vCPUs (Intel Xeon).", "r²SCAN+rVV10 single point of a slab in our DFT code, 3 runs (12 to 24 atoms): 23 to 72 s each on 16 vCPUs (Intel Xeon)."]}